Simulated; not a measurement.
{"formula": "OsIBr3", "space_group": "Cc", "property": "refractive index and optical absorption", "method": {"name": "r²SCAN+rVV10 by independent particles, moved to HSE06's gap, without excitons, local fields, phonons or spin–orbit coupling", "program": "dft", "known_error": "We have no test on magnets, and in our tests on 54 other crystals with direct gaps over 1.2 eV, it missed the refractive index measured below the gap by 3% on average."}, "notes": ["Spin–orbit coupling, which is left out, may change the gap and this spectrum.", "The onsets share the error of HSE06's gap. In our one test on a magnet of a 4d or 5d metal HSE06's gap was about 2 eV wider than the measured one, and in 44 magnetic insulators of 3d metals it missed by 0.7 eV on average.", "The remaining notes are on the crystal's structure and ground state.", "The ground state's two gaps alone don't show whether spin–orbit coupling has inverted the bands.", "Without a U, the gap in r²SCAN+rVV10 of a compound with moments on an open d shell can be several times too narrow.", "The magnetic orders were compared without spin–orbit coupling, which is strong on Os, and can change which is lowest.", "r²SCAN+rVV10 can choose the wrong magnetic order, or give one to a crystal that really has none."], "caution": "The crystal's structure or ground state is in some doubt; see the notes after the results.", "values": {"refractive_index_at_long_wavelengths": 3.42, "electronic_permittivity": 11.7, "refractive_index_at_589_nm": 2.12, "refractive_index_at_589_nm_by_polarisation": {"at 31° from c": 1.21, "at 45° from a": 2.17, "at 45° from b": 2.71}, "birefringence_at_long_wavelengths": 0.994, "birefringence_at_589_nm": 1.5, "abbe_number": null, "onset_of_direct_absorption_at_1_per_μm_eV": 0.99, "onset_above_band_gap_eV": 0.07, "onset_of_direct_absorption_at_10_per_μm_eV": 1.01, "direct_absorption_at_589_nm_per_μm": 25, "efficiency_of_an_ideal_solar_cell_0.5_μm_thick_by_direct_absorption_percent": 28.5}, "structure": {"cell": {"a": 7.417, "b": 15.155, "c": 6.348, "beta": 124.19}, "sites": [["Os", "4a", 0, 0.067, 0], ["I", "4a", 0.2565, 0.1824, 1.0041], ["Br", "4a", 0.221, 0.058, 0.4753], ["Br", "4a", 0.2571, 0.324, 0.4877], ["Br", "4a", 0.2717, 0.4438, 0.0229]], "relaxed_in": "r²SCAN+rVV10", "starting_structure": "a calculated one from the Alexandria database"}, "ground_state": {"method": "r²SCAN+rVV10", "program": "dft", "energy_above_hull_meV_per_atom": 52, "magnetic_order": "antiferromagnetic"}, "notes_on_the_results": {"notes": ["Every transition is moved up by 0.74 eV, which makes the least direct gap 0.99 eV, as in HSE06. The band gap in HSE06 is 0.92 eV, and without phonons nothing is absorbed between the two.", "The transition across r²SCAN+rVV10's least direct gap is weak: its Kane energy 2|p|²/m is 0.05 eV, as a mean over polarisations. No transition at that point up to 3.0 eV higher has a mean Kane energy of 1 eV. But absorption is strong just above that gap, so the transition across the least direct gap doesn't describe the edge.", "The polarisations' onsets lie close together: their spread, from where one reaches 1 per μm to where all do, is 0.04 eV.", "Up to 8 eV, the mean ε₂, smoothed by 0.1 eV, has peaks of 19 at 1.2 eV and 4.9 at 5.8 eV.", "Light of 589 nm lies above the direct gap, so the index there is the real part of a complex one, which we haven't tested and which can change fast with the wavelength. The mean index doesn't rise from 656 nm to 486, where it is 2.27 and 1.94, so it has no Abbe number.", "Sunlight (AM1.5G) offers 52.0 mA/cm² above the band gap of 0.92 eV, of which a film 500 nm thick on a mirror, with no reflection at its front, absorbs 48.8 by direct transitions. With only the radiative loss of a perfect absorber with that gap, a film's efficiency would be 28.5%. That is as uncertain as the absorption near the edge.", "The shift exceeds the gap that it corrects, so the strength of the absorption near the edge is uncertain. Where that absorption is strong, the index is uncertain too, even at long wavelengths. In a magnet one shift for all transitions is crude, and those within an ion's own shell, which colour many such crystals, are missing. Its magnetic order, with its orbitals, has less symmetry than the given structure, and so adds to any difference between polarisations. Domains, or warmth, would average that part out. Local fields would lower the index and the absorption most for light polarised perpendicular to its chains. If p, d or f levels of Os and I form a band edge, spin–orbit coupling mixes them, which can brighten a weak or forbidden transition, though not one that parity forbids.", "The remaining notes are on the crystal's structure and ground state.", "In its magnetic order, a distortion strains the crystal by up to 0.9% and shifts atoms by up to 0.06 Å, which is averaged out in the structure that is given.", "By the formula's charges, its Os has four 5d electrons, and in an octahedron spin–orbit coupling usually leaves such an ion with no moment (J = 0). So the real crystal may well have no moments on Os, and no order of them. In our tests K₂OsBr₆ and Ba₂YIrO₆ kept their moments even with the coupling, though both are really non-magnetic (Warzanowski et al., doi:10.1103/PhysRevB.108.125120, 2023; and Hammerath et al., arXiv:1707.06027, 2017)."]}, "run_times": {"this_property": ["HSE06 single point with band energies, 3 runs (20 atoms, 18 k-points, spin-polarised): from 2.3 min to 2.9 min (both of those: bands at 11 k-points) on 32 vCPUs (Intel Xeon), summing to 7.8 min.", "PBEsol+U single point, 2 runs (20 atoms, 6 k-points, spin-polarised): 26 to 32 s each on 4 vCPUs (Intel Xeon).", "PBEsol+U search for the lowest filling of the orbitals (20 atoms, 6 k-points, spin-polarised, light settings): 3.3 min on 4 vCPUs (Intel Xeon).", "r²SCAN+rVV10 single point with independent-particle optics (20 atoms, 168 k-points, 84-point k-mesh for the optics, 232 bands, k·p interpolation between the k-points, spin-polarised): 8.5 min on 16 vCPUs (Intel Xeon).", "r²SCAN+rVV10 single point with independent-particle optics (20 atoms, 168 k-points, 1 k-point for the optics, 46 empty bands, spin-polarised): 12 min on 16 vCPUs (Intel Xeon).", "Together these used 10 vCPU-hours."]}}